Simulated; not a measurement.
{"formula": "Ca3Al3SbSi2O14", "space_group": "P321", "property": "vacancy", "of": {"defect": "O vacancy", "site": ["O", "6g", 0.0928, 0.227, 0.7608], "charge": 0}, "method": {"name": "r²SCAN supercell, relaxed in a fixed cell", "program": "dft", "known_error": "In 25 pure metals the vacancy's energy was 0.3 eV from the measured one on average and up to 1.1 eV off, and O's in twelve oxides 0.8 eV and up to 1.9; no alloy or metallic compound was checked, and of magnetic compounds only two oxides, whose O vacancies were 0.3 and 0.9 eV too high."}, "notes": ["It is in a supercell of 138 atoms that repeats every 12.7 Å.", "In the compound the chemical potential of O is at most its element's, and wherever it is lower, the vacancy costs less by as much.", "Only the neutral defect was calculated, though in a crystal with a gap a charged one may cost less.", "An element's sites are numbered in the order in which the structure lists them.", "The values leave out spin–orbit coupling.", "The remaining notes are on the crystal's structure and ground state.", "The gap in r²SCAN is typically 20 to 30% too narrow, by our tests."], "structure": {"cell": {"a": 8.019, "c": 4.92}, "sites": [["Ca", "3e", 0.4254, 0, 0], ["Al", "3f", 0.7441, 0, 0.5], ["Sb", "1a", 0, 0, 0], ["Si", "2d", "1/3", "2/3", 0.4586], ["O", "2d", "1/3", "2/3", 0.7836], ["O", "6g", 0.0928, 0.227, 0.7608], ["O", "6g", 0.1562, 0.6849, 0.323]], "relaxed_in": "r²SCAN", "starting_structure": "a calculated one from the Materials Cloud three-dimensional crystals database, as copied in the data set Massive Atomic Diversity"}, "values": {"formation_energy_with_its_atom_put_in_its_element_eV": 4.98, "the_same_with_no_atom_moved_eV": 5.76, "element_as": "O₂ molecules", "change_of_net_moment_muB": 0.0}, "ground_state": {"method": "r²SCAN", "program": "dft", "energy_above_hull_meV_per_atom": 3, "magnetic_order": "none"}, "notes_on_the_results": {"notes": ["Of the sites that DFT relaxed, the cheapest is O2.", "Relaxing moves the nearest atoms: 1 Al by 0.02 Å inwards; 1 Sb by 0.28 Å inwards.", "The crystal's gap in r²SCAN is 4.89 eV, and the vacancy leaves 2.0 electrons in it, about 1.4 eV above the valence band. Further filled levels lie up to about 0.1 eV above the valence band.", "A learned potential (PET-OMat) gave DFT its first guesses, and found no other low minimum by pushing the atoms around this vacancy. Also relaxed: O1, 0.80 eV higher (its largest move is Ca's 0.18 Å and its highest filled level lies about 2.2 eV above the valence band). A further site was relaxed only with that potential, which puts O3 higher, though it can misrank them."]}, "run_times": {"this_property": ["The learned potential PET-OMat, relaxations of a supercell with a vacancy (137 atoms, 3 defect positions): 2.4 min on 16 vCPUs (Intel Xeon).", "r²SCAN relaxation in a fixed cell, 3 runs (4 k-points): from 29 s (137 atoms, 6 steps) to 58 s (137 atoms, 8 steps) on 16 vCPUs (AMD EPYC), summing to 2.1 min.", "r²SCAN single point, 7 runs (137 atoms): from 17 s (4 k-points) to 89 s (16 k-points) on 16 vCPUs (AMD EPYC), summing to 4.6 min.", "r²SCAN single point, 2 runs (23 atoms): 10 s (24 k-points) and 21 s (96 k-points) on 4 vCPUs (AMD EPYC).", "Together these used 2.5 vCPU-hours.", "Its runs, timed or not, include those on the perfect crystal, but not any shared ones behind its element's energy."]}}